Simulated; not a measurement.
{"formula": "Ba6PtZn2", "space_group": "P2_1/c", "property": "relaxed structure and formation energy", "method": {"name": "r²SCAN", "program": "our DFT code", "known_error": "On alloys and other crystals with few anions or none in our tests, it missed measured formation enthalpies by 0.05 eV per atom and volumes by 1.5% on average. Its competing phases and elements may have used any of our builds. Put on one zero, their energies agreed within 0.13 meV per atom in nine of ten, but about one magnetic run in fifty ended in another state."}, "notes": ["A learned potential took the relaxation's first steps, and DFT finished it. No distortion of lower symmetry was looked for, except any that an order of spins or orbitals brings, so the crystal may be unstable against one.", "The values with spin–orbit coupling rest on a further run, with no atom moved and the spins started along c. All the others leave it out. In our tests on six compounds, our DFT code and VASP differed by 0.01 eV per atom on average in the coupling's effect on the formation energy.", "The hull is built from a list of measured and predicted phases of these elements, in the same method. Most of those were relaxed by a learned potential and then loosely by DFT, which in a few left the potential's cell as it was.", "In our tests the cohesive energies of 22 transition metals missed by 0.4 eV per atom on average, and a compound carries its elements' errors in proportion.", "The states at the Fermi level are averaged over about 0.1 eV.", "A label such as Ba1 counts that element's sites, in the structure's order.", "The formation energy is relative to bcc Ba, fcc Pt and hcp Zn.", "Our list of phases has no other structure of this formula, so none was compared.", "r²SCAN can give a metal moments that are too large, or that the real one lacks, and can choose the wrong order."], "caution": "Some of these results are doubtful; see the notes after them.", "values": {"formation_energy_eV_per_atom": -0.3, "energy_above_hull_meV_per_atom": 50, "cohesive_energy_eV_per_atom": 2.62, "band_gap_eV": 0.0, "states_at_fermi_level_per_eV_per_atom": 0.89, "unenhanced_sommerfeld_coefficient_mJ_per_K2_per_mol_of_atoms": 2.1, "density_g_per_cm3": 4.62, "volume_Å3_per_atom": 45.95, "magnetic_order": "ferromagnetic", "kind_of_order_is_decided_in_this_method": false, "net_moment_μB_per_formula_unit": 0.07, "formation_energy_with_spin_orbit_eV_per_atom": -0.284, "band_gap_with_spin_orbit_eV": 0.0, "states_at_fermi_level_with_spin_orbit_per_eV_per_atom": 0.9, "dimensions_of_bonding": 3, "is_polar": false, "nearest_neighbours_Å": {"Ba–Pt": 3.07, "Ba–Zn": 3.44}, "neighbours": {"Ba1": "1 Pt at 3.11 Å and 2 Zn at 3.44 and 3.50 Å", "Ba2": "1 Pt at 3.14 Å and 3 Zn (1 at 3.53, 1 at 3.58 and 1 at 4.24 Å)", "Ba3": "1 Pt at 3.07 Å and 3 Zn (1 at 3.47, 1 at 3.60 and 1 at 4.20 Å)", "Pt": "6 Ba (2 at 3.07, 2 at 3.11 and 2 at 3.14 Å) [octahedron]", "Zn": "8 Ba (6 at 3.44 to 3.60 and 2 at 4.20 to 4.24 Å)"}, "lowest_mixture_of_other_formulas": [{"formula": "Ba3Pt", "space_group": "R-3", "share_of_atoms": 0.444, "formation_energy_eV_per_atom": -0.579, "structure_is_from": "our own calculations"}, {"formula": "Ba2Zn", "space_group": "I4/mmm", "share_of_atoms": 0.417, "formation_energy_eV_per_atom": -0.149, "structure_is_from": "the Materials Project"}, {"formula": "Ba2Zn3", "space_group": "Immm", "share_of_atoms": 0.139, "formation_energy_eV_per_atom": -0.215, "structure_is_from": "Alexandria"}], "energy_above_that_mixture_meV_per_atom": 50}, "structure": {"cell": {"a": 7.951, "b": 8.75, "c": 14.263, "beta": 123.55}, "sites": [["Ba", "4e", 0.1072, 0.0353, 0.2444], ["Ba", "4e", 0.2392, 0.6904, 0.0684], ["Ba", "4e", 0.3852, 0.1752, 0.0663], ["Pt", "2a", 0, 0, 0], ["Zn", "4e", 0.298, 0.1088, 0.7504]], "relaxed_in": "r²SCAN", "before_relaxation": {"source": "a calculated one from the Alexandria database", "space_group": "P2_1/c", "cell": {"a": 7.938, "b": 8.849, "c": 14.204, "beta": 122.97}, "sites": [["Ba", "4e", 0.1008, 0.0378, 0.2444], ["Ba", "4e", 0.236, 0.6895, 0.0699], ["Ba", "4e", 0.3895, 0.1745, 0.0657], ["Pt", "2a", 0, 0, 0], ["Zn", "4e", 0.3079, 0.1154, 0.7533]]}}, "notes_on_the_results": {"notes": ["The magnetic order is undecided, since no order with opposed spins was tried."]}, "run_times": {"relaxation_and_ground_state": ["The learned potential PET-MAD, first guess at the structure, which DFT may not use (18 atoms): 15 s on 4 vCPUs (AMD EPYC).", "Our DFT code, r²SCAN single point (18 atoms, 12 k-points, spin-polarised): 6.5 min on 4 vCPUs (Intel Xeon).", "Our DFT code, r²SCAN single point, 3 runs (18 atoms, 60 k-points, light settings): from 14 s to 61 s (spin-polarised) on 16 vCPUs (Intel Xeon), summing to 2.2 min.", "Our DFT code, r²SCAN relaxation, 4 runs (18 atoms): from 55 s (120 k-points, 2 steps) to 6.3 min (60 k-points, spin-polarised, 6 steps) on 16 vCPUs (Intel Xeon), summing to 14 min.", "Our DFT code, r²SCAN single point with band energies (18 atoms, 120 k-points, bands at 100 k-points, spin-polarised): 5.1 min on 16 vCPUs (Intel Xeon).", "Our DFT code, r²SCAN single point with density of states (18 atoms, 24 k-points, 192-point k-mesh for the density of states, spin-polarised): 2.4 min on 16 vCPUs (Intel Xeon).", "Our DFT code, r²SCAN+SOC single point with density of states (18 atoms, 24 k-points, 192-point k-mesh for the density of states): 5.1 min on 16 vCPUs (Intel Xeon).", "Together these used 8.1 vCPU-hours."]}}